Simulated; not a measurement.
{"formula": "KBaYB6O12", "space_group": "R3", "property": "orbital make-up of the electronic states", "method": {"name": "r²SCAN, with Löwdin's projections of the states", "program": "our DFT code", "known_error": "In our tests on 61 crystals, our DFT code and VASP agreed within 0.05 eV on a centre and 1 point on a share nine times in ten, but another choice of orbitals often changes a share by 10 to 60% of itself, and typically moves a centre by 0.1 eV, or by 0.3 for an early metal's d and 0.7 for a metal's p."}, "notes": ["Our DFT code projects the states on free atoms' orbitals, made orthogonal by Löwdin's method, and our own script averages over energy, so counts and shares are approximate.", "A shell's centre is the mean energy of the middle 80% of its filled states, over all its element's atoms, and its marks are the means around their 10% and 90% points. Its count includes its share of the bonds, so a formally empty shell has one too.", "What a shell has below the lowest energy that is counted, as in the 2s bands of N, O and F, is left out, so its count can be short.", "Energies are from the valence-band top, and states are counted down to −12 eV, or −17 for K 3p and Ba 5p. A shell may have gaps between its marks, so its centre is a mean and needn't be a level. Weight in a distant band can pull a mark far out, and the centre too.", "The shares of the highest filled and the lowest empty state are means over any states that are degenerate with them. Those within 0.3 eV can differ, since a flatter band nearby can outweigh that state.", "The empty d shell of Ba is projected on for the shares, and not for the counts.", "The d shells of Ba and Y are wide enough to take in part of the neighbours' states, so their weight in the filled states can be too high.", "These states are calculated without spin–orbit coupling, which would split Ba 5p.", "The remaining notes are on the crystal's structure and ground state.", "The gap in r²SCAN is typically 20 to 30% too narrow, by our tests."], "caution": "Some of these results are doubtful; see the notes after them.", "values": {"filled_shells": {"K 3p": {"electrons_per_atom": 6.0, "centre_eV": -10.82, "lower_mark_eV": -10.9, "upper_mark_eV": -10.8}, "Ba 5p": {"electrons_per_atom": 5.9, "centre_eV": -10.04, "lower_mark_eV": -10.1, "upper_mark_eV": -9.2}, "Y 4d": {"electrons_per_atom": 1.1, "centre_eV": -2.5, "lower_mark_eV": -4.9, "upper_mark_eV": -0.7}, "B 2p": {"electrons_per_atom": 1.1, "centre_eV": -4.59, "lower_mark_eV": -7.3, "upper_mark_eV": -1.9}, "O 2p": {"electrons_per_atom": 4.9, "centre_eV": -2.56, "lower_mark_eV": -6.8, "upper_mark_eV": -0.5}}, "shares_within_0.3_eV_of_the_valence_band_top_percent": {"O 2p": 95, "Y 4d": 1, "Ba 5d": 1, "B 2p": 1, "the rest": 3}, "shares_within_0.3_eV_of_the_conduction_band_bottom_percent": {"Y 4d": 5, "Ba 5d": 3, "O 2p": 2, "B 2p": 2, "the rest": 87}, "shares_of_the_highest_filled_state_percent": {"O 2p": 96, "Y 4d": 1, "Ba 5d": 1, "the rest": 2}, "shares_of_the_lowest_empty_state_percent": {"Y 4d": 4, "Ba 5d": 2, "B 2p": 1, "O 2p": 1, "the rest": 92}}, "structure": {"cell": {"a": 7.197, "c": 17.538}, "sites": [["K", "3a", 0, 0, -0.0031], ["Ba", "3a", 0, 0, 0.4191], ["Y", "3a", 0, 0, 0.2084], ["B", "9b", 0.0445, 0.2159, 0.7957], ["B", "9b", 0.1689, 0.7205, 0.2936], ["O", "9b", 0.0139, 0.7695, 0.2931], ["O", "9b", 0.0525, 0.2122, 0.6269], ["O", "9b", 0.0799, 0.4149, 0.798], ["O", "9b", 0.1667, 0.7095, 0.4613]], "relaxed_in": "r²SCAN", "starting_structure": "a calculated one from the Materials Project"}, "ground_state": {"method": "r²SCAN", "program": "our DFT code", "energy_above_hull_meV_per_atom": 17, "magnetic_order": "none"}, "notes_on_the_results": {"notes": ["The highest energy at which K 3p holds most of the states is −10.77 eV, and the next band begins 0.60 eV above that. The highest energy at which Ba 5p holds most of the states is −9.97 eV, and the next band begins 2.25 eV above that.", "The rest of the states lies in shells that aren't named, such as most elements' outer s, or in no orbital, as between the atoms. At the conduction-band bottom it is so large that the named shells are a poor description. Most metals' empty p shells aren't projected on, so their neighbours' counts and shares take in part of that weight."]}, "run_times": {"this_property": ["Our DFT code, r²SCAN single point with density of states, 2 runs (21 atoms, 5×5×5 k-mesh, 10×10×10 k-mesh for the density of states): 98 to 99 s each on 16 vCPUs (Intel Xeon).", "Of these, the runs added for the analysis of the shells (methods run: r²SCAN) used 26 vCPU-minutes.", "Of these, the runs added for the analysis of the band edges (methods run: r²SCAN) used 26 vCPU-minutes.", "A calculation may also rest on runs that weren't added for it."]}}